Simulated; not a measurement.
{"formula": "UIr2Ge2", "space_group": "P4/nmm", "property": "Bader charges", "method": {"name": "r²SCAN, with Bader's analysis of the density", "program": "our DFT code", "known_error": "In our tests on over 100 crystals, our DFT code's and VASP's mean charges of an element differed by 0.01 e in the median, and by about 0.3 e at most, in perchlorates, where our DFT code's match a calculation with all the electrons."}, "notes": ["Sites are numbered by element in the order of the structure's list, and are given only where an element's atoms differ by 0.05 e or more.", "A Bader charge is not an oxidation state: in a salt it's usually smaller, and in an alloy it also counts how the atoms share the space.", "Our own script averages the atoms' charges, and gives any maximum of the density on a bond between two like atoms of a non-metal or metalloid to those atoms.", "Electrons between the atoms, as in an electride, count as an atom's unless the density has a maximum there.", "The values leave out spin–orbit coupling.", "The remaining notes are on the crystal's structure and ground state.", "A partly filled 5f shell has several states in r²SCAN, and a calculation can end in one that is up to 0.1 eV per atom above the lowest, with another gap and another ranking of the magnetic orders. In our tests, r²SCAN's volumes for metals with moments on uranium ran from 4% too small to 7% too large.", "DFT can miss strong correlation in the 5f bands of uranium, so the real states at the Fermi level may be quite different.", "r²SCAN can give a metal moments that are too large, or that the real one lacks, and can choose the wrong order."], "caution": "The crystal's structure or ground state is in some doubt; see the notes after the results.", "structure": {"origin_choice": 2, "cell": {"a": 4.23, "c": 10.027}, "sites": [["U", "2c", 0.25, 0.25, 0.2545], ["Ir", "2a", 0.75, 0.25, 0], ["Ir", "2c", 0.25, 0.25, 0.628], ["Ge", "2b", 0.75, 0.25, 0.5], ["Ge", "2c", 0.25, 0.25, 0.8677]], "relaxed_in": "r²SCAN", "starting_structure": "a calculated one from the Materials Project"}, "values": {"mean_charges_e": {"U": 1.72, "Ir": -1.16, "Ge": 0.3}, "charges_of_unlike_sites_e": {"Ir1": -0.92, "Ir2": -1.39}, "mean_basin_volumes_Å3": {"U": 20.4, "Ir": 21.0, "Ge": 13.7}}, "ground_state": {"method": "r²SCAN", "program": "our DFT code", "energy_above_hull_meV_per_atom": 0, "magnetic_order": "antiferromagnetic"}, "notes_on_the_results": {"notes": ["The remaining notes are on the crystal's structure and ground state.", "The ground state's moments on uranium are the spins alone, without the orbital moments that spin–orbit coupling brings. The real moments on uranium, and their order, may be quite different, and in many such metals they vanish."]}, "run_times": {"this_property": ["Our DFT code, r²SCAN single point with Bader charges (10 atoms, 576 k-points, spin-polarised): 53 s on 16 vCPUs (Intel Xeon)."]}}